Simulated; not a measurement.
{"material": "amorphous Ga₀.₉Y₀.₁O₁.₂₉N₀.₁₄ on GaN", "family": "amorphous insulators on GaN and silicon carbide", "design": {"channel": "GaN", "host": "Ga", "guest": "Y", "share": 0.1, "nitrogen": 0.1}, "what": "one periodic stack of amorphous Ga₀.₉Y₀.₁O₁.₂₉N₀.₁₄ and GaN(0001), with two interfaces", "formula": "Ga167Y5H18N128O75", "method": "Quenched from the melt with the learned potential PET-MAD, and partly relaxed in r²SCAN with the channel's inner planes held. The barriers use this stack's line-up, HSE06 edges for the channel, and dielectric-dependent PBE0 edges for the vibrating glass. The channel is two mirrored halves, whose backs are capped with hydrogen and face each other across a gap.", "check_against_measurements": {"summary": "Barriers for holes were compared with 18 photoemission values from three groups, mostly of simple oxides on GaN. A change of insulator within one group's values was 0.63 eV off, against 1.03 eV for predicting no change, but among the metal oxides alone it was hardly better than predicting no change. Barriers for electrons failed the same check (1.6 eV off, no better than no change), and oxynitrides, the interface's own dipole and the other properties are unchecked.", "properties": {"barrier for holes": {"bar": "missed, with an error in a change of 0.63 eV, where 0.5 was allowed and predicting no change gives 1.03", "least_change_taken_as_resolved": "0.65 eV"}}, "failed": {"barrier for electrons": "an error in a change of 1.63 eV, against a bar of 0.50 and 1.60 for predicting no change"}}, "known_limit": "Against 12 measured cases on GaN and SiC, ten of this method's conduction edges were within about 0.8 eV, as often high as low. MgO's was about 3 eV too low, and that of an oxide of Al and Ti 1.5 eV too high. So a change in the barrier for electrons between insulators was no better than predicting none.", "caveats": ["By our own rule, a cell is partly crystallised if its cations' strongest Bragg peak is over half a perfect crystal's. Glassy ones have 0.15 to 0.4 of it, and some lie between.", "The hybrid's gaps of these glasses can miss those of real films by about 2 eV either way. Silica's is 9.9 eV against a measured 8.9 (Afanas'ev and Stesmans, 2000), and MgO's barriers on GaN are 2.3 eV for holes and 0.1 for electrons, against a measured 1.2 and 2.8 (Supardan and colleagues, 2019)."], "against_photoemission": "This very pair wasn't compared. In the check's Ga₂O₃ on GaN, the insulator's conduction edge over the channel's valence edge is 0.38 eV below one group's measured value, and the barrier for holes is within 0.1 eV of one group's measured value. Nitrogen moves the valence edge, and this design may miss by another amount.", "quench_ps": 14.1, "partly_crystallised": false, "strongest_bragg_peak_of_the_cations": 0.275, "barriers_ev": {"electrons": 0.796, "holes": 0.498}, "r2scan_gap_at_one_k_point_ev": 1.046, "largest_force_left_ev_angstrom": 0.126, "structure_from_learned_potential": {"lattice_angstrom": [[9.567, 5.524, 0.0], [-9.567, 5.524, 0.0], [0.0, 0.0, 46.289]], "sites_fractional": [["Ga", 0.9956, 0.4961, 0.6061], ["Ga", 0.1623, 0.8313, 0.6051], ["Ga", 0.0049, 0.0049, 0.6052], ["Ga", 0.1708, 0.3366, 0.6062], ["Ga", 0.3318, 0.6669, 0.6064], ["Ga", 0.3357, 0.1707, 0.6047], ["Ga", 0.5009, 0.5025, 0.6045], ["Ga", 0.6651, 0.8332, 0.6057], ["Ga", 0.496, 0.0019, 0.6056], ["Ga", 0.6647, 0.3391, 0.6044], ["Ga", 0.8336, 0.672, 0.607], ["Ga", 0.8257, 0.1608, 0.6073], ["N", 0.1638, 0.6649, 0.5925], ["N", 0.3297, 0.9997, 0.5923], ["N", 0.1695, 0.1704, 0.5914], ["N", 0.3352, 0.5039, 0.5915], ["N", 0.4986, 0.8357, 0.5926], ["N", 0.4983, 0.3363, 0.5908], ["N", 0.6673, 0.6689, 0.592], ["N", 0.8336, 0.9996, 0.5929], ["N", 0.6635, 0.1687, 0.5924], ["N", 0.8339, 0.5058, 0.5922], ["N", 0.9991, 0.835, 0.5919], ["N", 0.9968, 0.3279, 0.5935], ["Ga", 0.1664, 0.6662, 0.5502], ["Ga", 0.3329, 0.9999, 0.5499], ["Ga", 0.1671, 0.1674, 0.5497], ["Ga", 0.3334, 0.5005, 0.5498], ["Ga", 0.4995, 0.8332, 0.5502], ["Ga", 0.4997, 0.3338, 0.5492], ["Ga", 0.6672, 0.667, 0.5499], ["Ga", 0.8335, 0.0002, 0.5503], ["Ga", 0.6665, 0.1668, 0.5501], ["Ga", 0.8339, 0.5015, 0.5501], ["Ga", 0.9996, 0.8332, 0.5499], ["Ga", 0.9997, 0.3322, 0.5507], ["N", 0.0, 0.5, 0.5362], ["N", 0.1667, 0.8333, 0.5362], ["N", 0.0, 0.0, 0.5362], ["N", 0.1667, 0.3333, 0.5362], ["N", 0.3333, 0.6667, 0.5362], ["N", 0.3333, 0.1667, 0.5362], ["N", 0.5, 0.5, 0.5362], ["N", 0.6667, 0.8333, 0.5362], ["N", 0.5, 0.0, 0.5362], ["N", 0.6667, 0.3333, 0.5362], ["N", 0.8333, 0.6667, 0.5362], ["N", 0.8333, 0.1667, 0.5362], ["Ga", 0.0, 0.5, 0.4939], ["Ga", 0.1667, 0.8333, 0.4939], ["Ga", 0.0, 0.0, 0.4939], ["Ga", 0.1667, 0.3333, 0.4939], ["Ga", 0.3333, 0.6667, 0.4939], ["Ga", 0.3333, 0.1667, 0.4939], ["Ga", 0.5, 0.5, 0.4939], ["Ga", 0.6667, 0.8333, 0.4939], ["Ga", 0.5, 0.0, 0.4939], ["Ga", 0.6667, 0.3333, 0.4939], ["Ga", 0.8333, 0.6667, 0.4939], ["Ga", 0.8333, 0.1667, 0.4939], ["N", 0.1667, 0.6667, 0.4801], ["N", 0.3333, 1.0, 0.4801], ["N", 0.1667, 0.1667, 0.4801], ["N", 0.3333, 0.5, 0.4801], ["N", 0.5, 0.8333, 0.4801], ["N", 0.5, 0.3333, 0.4801], ["N", 0.6667, 0.6667, 0.4801], ["N", 0.8333, 1.0, 0.4801], ["N", 0.6667, 0.1667, 0.4801], ["N", 0.8333, 0.5, 0.4801], ["N", 0.0, 0.8333, 0.4801], ["N", 1.0, 0.3333, 0.4801], ["Ga", 0.1667, 0.6667, 0.4378], ["Ga", 0.3333, 1.0, 0.4378], ["Ga", 0.1667, 0.1667, 0.4378], ["Ga", 0.3333, 0.5, 0.4378], ["Ga", 0.5, 0.8333, 0.4378], ["Ga", 0.5, 0.3333, 0.4378], ["Ga", 0.6667, 0.6667, 0.4378], ["Ga", 0.8333, 1.0, 0.4378], ["Ga", 0.6667, 0.1667, 0.4378], ["Ga", 0.8333, 0.5, 0.4378], ["Ga", 0.0, 0.8333, 0.4378], ["Ga", 1.0, 0.3333, 0.4378], ["N", 0.0, 0.5, 0.424], ["N", 0.1667, 0.8333, 0.424], ["N", 0.0, 0.0, 0.424], ["N", 0.1667, 0.3333, 0.424], ["N", 0.3333, 0.6667, 0.424], ["N", 0.3333, 0.1667, 0.424], ["N", 0.5, 0.5, 0.424], ["N", 0.6667, 0.8333, 0.424], ["N", 0.5, 0.0, 0.424], ["N", 0.6667, 0.3333, 0.424], ["N", 0.8333, 0.6667, 0.424], ["N", 0.8333, 0.1667, 0.424], ["Ga", 0.0, 0.5, 0.3817], ["Ga", 0.1667, 0.8333, 0.3817], ["Ga", 0.0, 0.0, 0.3817], ["Ga", 0.1667, 0.3333, 0.3817], ["Ga", 0.3333, 0.6667, 0.3817], ["Ga", 0.3333, 0.1667, 0.3817], ["Ga", 0.5, 0.5, 0.3817], ["Ga", 0.6667, 0.8333, 0.3817], ["Ga", 0.5, 0.0, 0.3817], ["Ga", 0.6667, 0.3333, 0.3817], ["Ga", 0.8333, 0.6667, 0.3817], ["Ga", 0.8333, 0.1667, 0.3817], ["N", 0.1667, 0.6667, 0.3679], ["N", 0.3333, 1.0, 0.3679], ["N", 0.1667, 0.1667, 0.3679], ["N", 0.3333, 0.5, 0.3679], ["N", 0.5, 0.8333, 0.3679], ["N", 0.5, 0.3333, 0.3679], ["N", 0.6667, 0.6667, 0.3679], ["N", 0.8333, 1.0, 0.3679], ["N", 0.6667, 0.1667, 0.3679], ["N", 0.8333, 0.5, 0.3679], ["N", 0.0, 0.8333, 0.3679], ["N", 1.0, 0.3333, 0.3679], ["H", 0.3333, 1.0, 0.3458], ["H", 0.1667, 0.1667, 0.3458], ["H", 0.3333, 0.5, 0.3458], ["H", 0.5, 0.8333, 0.3458], ["H", 0.6667, 0.6667, 0.3458], ["H", 0.6667, 0.1667, 0.3458], ["H", 0.8333, 0.5, 0.3458], ["H", 0.0, 0.8333, 0.3458], ["H", 1.0, 0.3333, 0.3458], ["Ga", 0.0011, 0.4953, 1.0], ["Ga", 0.1621, 0.8277, 0.002], ["Ga", 0.0006, 0.9966, 0.0029], ["Ga", 0.1634, 0.3257, 0.0005], ["Ga", 0.3348, 0.6635, 0.0002], ["Ga", 0.3293, 0.1621, 0.0022], ["Ga", 0.4989, 0.4956, 0.0011], ["Ga", 0.668, 0.8246, 0.9989], ["Ga", 0.5013, 0.9932, 0.999], ["Ga", 0.6636, 0.3271, 0.0011], ["Ga", 0.832, 0.6619, 0.999], ["Ga", 0.8326, 0.1641, 0.0002], ["N", 0.1677, 0.6623, 0.0142], ["N", 0.3345, 0.9947, 0.0129], ["N", 0.1653, 0.1635, 0.016], ["N", 0.3322, 0.4959, 0.0139], ["N", 0.5026, 0.8289, 0.0133], ["N", 0.499, 0.3299, 0.0146], ["N", 0.6662, 0.6604, 0.0139], ["N", 0.8298, 0.9954, 0.013], ["N", 0.6643, 0.1605, 0.0137], ["N", 0.8329, 0.4953, 0.0126], ["N", 0.9957, 0.8265, 0.0152], ["N", 0.9981, 0.3287, 0.0144], ["Ga", 0.1669, 0.6657, 0.0563], ["Ga", 0.334, 0.9993, 0.056], ["Ga", 0.1667, 0.1669, 0.0572], ["Ga", 0.3331, 0.4995, 0.0561], ["Ga", 0.5005, 0.8329, 0.0558], ["Ga", 0.5001, 0.3334, 0.0566], ["Ga", 0.667, 0.6662, 0.0561], ["Ga", 0.8323, 0.9994, 0.0559], ["Ga", 0.6664, 0.1656, 0.0561], ["Ga", 0.8337, 0.5, 0.0556], ["Ga", 0.9991, 0.832, 0.0567], ["Ga", 1.0, 0.3329, 0.0562], ["N", 0.0, 0.5, 0.0699], ["N", 0.1667, 0.8333, 0.0699], ["N", 0.0, 0.0, 0.0699], ["N", 0.1667, 0.3333, 0.0699], ["N", 0.3333, 0.6667, 0.0699], ["N", 0.3333, 0.1667, 0.0699], ["N", 0.5, 0.5, 0.0699], ["N", 0.6667, 0.8333, 0.0699], ["N", 0.5, 0.0, 0.0699], ["N", 0.6667, 0.3333, 0.0699], ["N", 0.8333, 0.6667, 0.0699], ["N", 0.8333, 0.1667, 0.0699], ["Ga", 0.0, 0.5, 0.1122], ["Ga", 0.1667, 0.8333, 0.1122], ["Ga", 0.0, 0.0, 0.1122], ["Ga", 0.1667, 0.3333, 0.1122], ["Ga", 0.3333, 0.6667, 0.1122], ["Ga", 0.3333, 0.1667, 0.1122], ["Ga", 0.5, 0.5, 0.1122], ["Ga", 0.6667, 0.8333, 0.1122], ["Ga", 0.5, 0.0, 0.1122], ["Ga", 0.6667, 0.3333, 0.1122], ["Ga", 0.8333, 0.6667, 0.1122], ["Ga", 0.8333, 0.1667, 0.1122], ["N", 0.1667, 0.6667, 0.126], ["N", 0.3333, 1.0, 0.126], ["N", 0.1667, 0.1667, 0.126], ["N", 0.3333, 0.5, 0.126], ["N", 0.5, 0.8333, 0.126], ["N", 0.5, 0.3333, 0.126], ["N", 0.6667, 0.6667, 0.126], ["N", 0.8333, 1.0, 0.126], ["N", 0.6667, 0.1667, 0.126], ["N", 0.8333, 0.5, 0.126], ["N", 0.0, 0.8333, 0.126], ["N", 1.0, 0.3333, 0.126], ["Ga", 0.1667, 0.6667, 0.1683], ["Ga", 0.3333, 1.0, 0.1683], ["Ga", 0.1667, 0.1667, 0.1683], ["Ga", 0.3333, 0.5, 0.1683], ["Ga", 0.5, 0.8333, 0.1683], ["Ga", 0.5, 0.3333, 0.1683], ["Ga", 0.6667, 0.6667, 0.1683], ["Ga", 0.8333, 1.0, 0.1683], ["Ga", 0.6667, 0.1667, 0.1683], ["Ga", 0.8333, 0.5, 0.1683], ["Ga", 0.0, 0.8333, 0.1683], ["Ga", 1.0, 0.3333, 0.1683], ["N", 0.0, 0.5, 0.1821], ["N", 0.1667, 0.8333, 0.1821], ["N", 0.0, 0.0, 0.1821], ["N", 0.1667, 0.3333, 0.1821], ["N", 0.3333, 0.6667, 0.1821], ["N", 0.3333, 0.1667, 0.1821], ["N", 0.5, 0.5, 0.1821], ["N", 0.6667, 0.8333, 0.1821], ["N", 0.5, 0.0, 0.1821], ["N", 0.6667, 0.3333, 0.1821], ["N", 0.8333, 0.6667, 0.1821], ["N", 0.8333, 0.1667, 0.1821], ["Ga", 0.0, 0.5, 0.2244], ["Ga", 0.1667, 0.8333, 0.2244], ["Ga", 0.0, 0.0, 0.2244], ["Ga", 0.1667, 0.3333, 0.2244], ["Ga", 0.3333, 0.6667, 0.2244], ["Ga", 0.3333, 0.1667, 0.2244], ["Ga", 0.5, 0.5, 0.2244], ["Ga", 0.6667, 0.8333, 0.2244], ["Ga", 0.5, 0.0, 0.2244], ["Ga", 0.6667, 0.3333, 0.2244], ["Ga", 0.8333, 0.6667, 0.2244], ["Ga", 0.8333, 0.1667, 0.2244], ["N", 0.1667, 0.6667, 0.2383], ["N", 0.3333, 1.0, 0.2383], ["N", 0.1667, 0.1667, 0.2383], ["N", 0.3333, 0.5, 0.2383], ["N", 0.5, 0.8333, 0.2383], ["N", 0.5, 0.3333, 0.2383], ["N", 0.6667, 0.6667, 0.2383], ["N", 0.8333, 1.0, 0.2383], ["N", 0.6667, 0.1667, 0.2383], ["N", 0.8333, 0.5, 0.2383], ["N", 0.0, 0.8333, 0.2383], ["N", 1.0, 0.3333, 0.2383], ["H", 0.3333, 1.0, 0.2603], ["H", 0.1667, 0.1667, 0.2603], ["H", 0.3333, 0.5, 0.2603], ["H", 0.5, 0.8333, 0.2603], ["H", 0.6667, 0.6667, 0.2603], ["H", 0.6667, 0.1667, 0.2603], ["H", 0.8333, 0.5, 0.2603], ["H", 0.0, 0.8333, 0.2603], ["H", 1.0, 0.3333, 0.2603], ["O", 0.8156, 0.0598, 0.8775], ["O", 0.5147, 0.6467, 0.6931], ["O", 0.0802, 0.3483, 0.8084], ["O", 0.7722, 0.593, 0.831], ["Ga", 0.005, 0.4419, 0.8264], ["O", 0.9351, 0.4887, 0.7037], ["Ga", 0.984, 0.4848, 0.7437], ["N", 0.339, 0.6642, 0.9576], ["O", 0.5501, 0.7749, 0.9044], ["O", 0.2398, 0.5269, 0.6972], ["Ga", 0.5113, 0.815, 0.9416], ["Y", 0.7926, 0.321, 0.6717], ["N", 0.3765, 0.0198, 0.8744], ["O", 0.6581, 0.3613, 0.6433], ["Ga", 0.4126, 0.9568, 0.8412], ["Ga", 0.7015, 0.0631, 0.7314], ["Ga", 0.0732, 0.7591, 0.8322], ["O", 0.31, 0.6179, 0.8005], ["Ga", 0.1723, 0.6676, 0.9463], ["O", 0.3124, 0.6418, 0.6458], ["O", 0.4873, 0.482, 0.9596], ["O", 0.6299, 0.5729, 0.8987], ["Ga", 0.4265, 0.5522, 0.7908], ["O", 0.1502, 0.2208, 0.8576], ["N", 0.6636, 0.1866, 0.9033], ["Ga", 0.881, 0.8799, 0.7289], ["O", 0.5086, 0.4001, 0.7457], ["Ga", 0.1502, 0.3226, 0.8891], ["O", 0.8686, 0.5307, 0.8891], ["O", 0.3688, 0.3719, 0.8014], ["O", 0.6908, 0.5626, 0.696], ["N", 0.1286, 0.1539, 0.7878], ["Ga", 0.7152, 0.6985, 0.9313], ["O", 0.364, 0.3553, 0.6887], ["O", 0.0944, 0.2025, 0.6938], ["O", 0.1722, 0.7067, 0.9079], ["O", 0.5955, 0.3283, 0.8573], ["Ga", 0.0501, 0.2625, 0.7715], ["O", 0.6049, 0.1477, 0.7478], ["O", 0.297, 0.836, 0.6959], ["O", 0.6276, 0.2943, 0.9615], ["Ga", 0.0017, 0.8406, 0.943], ["Ga", 0.2115, 0.7052, 0.7861], ["O", 0.0756, 0.1596, 0.9108], ["O", 0.4762, 0.9867, 0.6467], ["Ga", 0.3205, 0.4834, 0.947], ["O", 0.6049, 0.6774, 0.8017], ["O", 0.3367, 0.8766, 0.7625], ["O", 0.0237, 0.9961, 0.9642], ["O", 0.5891, 0.9308, 0.7021], ["Ga", 0.6627, 0.8046, 0.772], ["Y", 0.4035, 0.7467, 0.7239], ["Ga", 0.7749, 0.7626, 0.8235], ["O", 0.5013, 0.8508, 0.8487], ["O", 0.0221, 0.8984, 0.7521], ["O", 0.1291, 0.7932, 0.9628], ["O", 0.5934, 0.9176, 0.7605], ["Ga", 0.0022, 0.8651, 0.6666], ["Ga", 0.3582, 0.5178, 0.6645], ["O", 0.9754, 0.4765, 0.6454], ["O", 0.0492, 0.0261, 0.6443], ["O", 0.8732, 0.9093, 0.6894], ["O", 0.0048, 0.7617, 0.6996], ["Ga", 0.505, 0.0162, 0.7763], ["Ga", 0.509, 0.194, 0.8879], ["Ga", 0.1941, 0.2767, 0.8211], ["Ga", 0.3249, 0.6718, 0.8398], ["Ga", 0.6622, 0.2713, 0.8263], ["O", 0.5749, 0.2633, 0.6948], ["O", 0.149, 0.9694, 0.9189], ["Ga", 0.8539, 0.5999, 0.7137], ["O", 0.3611, 0.1784, 0.6454], ["O", 0.2101, 0.0263, 0.6874], ["O", 0.8114, 0.1821, 0.7016], ["O", 0.3458, 0.1318, 0.7481], ["O", 0.9828, 0.8484, 0.8169], ["Ga", 0.2041, 0.1792, 0.6648], ["O", 0.1344, 0.5416, 0.8559], ["O", 0.865, 0.0378, 0.7373], ["N", 0.0105, 0.5937, 0.8059], ["O", 0.4625, 0.6216, 0.7524], ["O", 0.4344, 0.2797, 0.909], ["Ga", 0.0361, 0.5428, 0.8888], ["Ga", 0.669, 0.6843, 0.6667], ["Ga", 0.6534, 0.8946, 0.8712], ["O", 0.7248, 0.7288, 0.7425], ["O", 0.7756, 0.1283, 0.6466], ["O", 0.8332, 0.6773, 0.9591], ["Ga", 0.6667, 0.1641, 0.9418], ["O", 0.4014, 0.5635, 0.8516], ["Ga", 0.8259, 0.5337, 0.7938], ["N", 0.1603, 0.3175, 0.9594], ["O", 0.1595, 0.6397, 0.7471], ["O", 0.3261, 0.1767, 0.9627], ["O", 0.1526, 0.8274, 0.646], ["Ga", 0.2238, 0.3646, 0.7112], ["O", 0.8343, 0.3044, 0.8437], ["O", 0.646, 0.8247, 0.6461], ["O", 0.5199, 0.5153, 0.6457], ["O", 0.8608, 0.5562, 0.7521], ["O", 0.6889, 0.3569, 0.7926], ["O", 0.7601, 0.8171, 0.8595], ["N", 0.2594, 0.805, 0.8236], ["Ga", 0.3141, 0.2618, 0.7667], ["Ga", 0.4875, 0.3196, 0.9452], ["Ga", 0.6219, 0.9649, 0.6635], ["O", 0.6502, 0.7897, 0.9586], ["Ga", 0.8245, 0.2312, 0.8827], ["O", 0.8376, 0.7205, 0.6465], ["Ga", 0.0022, 0.9668, 0.7877], ["O", 0.8336, 0.195, 0.96], ["O", 0.8734, 0.8365, 0.9154], ["O", 0.2198, 0.3429, 0.6444], ["Ga", 0.5106, 0.3423, 0.6666], ["Ga", 0.527, 0.2513, 0.7329], ["O", 0.5359, 0.0856, 0.8135], ["O", 0.3137, 0.4689, 0.9072], ["Y", 0.9781, 0.9756, 0.8796], ["O", 0.9349, 0.3115, 0.7549], ["Ga", 0.9106, 0.0941, 0.6971], ["Ga", 0.165, 0.1394, 0.9417], ["Y", 0.1312, 0.6315, 0.6741], ["Ga", 0.0038, 0.3241, 0.9422], ["N", 0.004, 0.361, 0.9017], ["Ga", 0.3179, 0.9684, 0.6661], ["O", 0.2221, 0.352, 0.7494], ["O", 0.535, 0.9842, 0.9581], ["Ga", 0.2152, 0.8925, 0.8923], ["O", 0.0265, 0.4951, 0.9598], ["O", 0.8171, 0.9141, 0.795], ["Ga", 0.5639, 0.5675, 0.726], ["Y", 0.2032, 0.9146, 0.7298], ["Ga", 0.7245, 0.5154, 0.8688], ["Ga", 0.4762, 0.5865, 0.8865], ["O", 0.0607, 0.8213, 0.8684]]}, "structure_after_r2scan": {"lattice_angstrom": [[9.567, 5.524, 0.0], [-9.567, 5.524, 0.0], [0.0, 0.0, 46.289]], "sites_fractional": [["Ga", 0.9971, 0.499, 0.6066], ["Ga", 0.1636, 0.8333, 0.6052], ["Ga", 0.006, 0.0069, 0.6054], ["Ga", 0.172, 0.3386, 0.6062], ["Ga", 0.3327, 0.6687, 0.6066], ["Ga", 0.3368, 0.173, 0.6048], ["Ga", 0.5021, 0.5048, 0.6047], ["Ga", 0.6663, 0.8355, 0.606], ["Ga", 0.4973, 0.004, 0.6058], ["Ga", 0.6659, 0.3413, 0.6045], ["Ga", 0.8347, 0.6743, 0.6072], ["Ga", 0.8271, 0.1635, 0.6074], ["N", 0.165, 0.6669, 0.5925], ["N", 0.331, 0.0019, 0.5923], ["N", 0.1706, 0.1723, 0.5913], ["N", 0.3364, 0.5058, 0.5916], ["N", 0.4997, 0.8376, 0.5927], ["N", 0.4996, 0.3387, 0.5908], ["N", 0.6684, 0.6712, 0.5921], ["N", 0.8347, 0.0017, 0.5929], ["N", 0.6645, 0.1708, 0.5923], ["N", 0.8353, 0.5081, 0.5923], ["N", 0.0003, 0.8371, 0.5919], ["N", 0.9982, 0.3306, 0.5936], ["Ga", 0.1665, 0.6663, 0.5504], ["Ga", 0.333, 0.0001, 0.55], ["Ga", 0.1673, 0.1676, 0.5498], ["Ga", 0.3337, 0.5007, 0.55], ["Ga", 0.4996, 0.8335, 0.5504], ["Ga", 0.4998, 0.334, 0.5494], ["Ga", 0.6674, 0.6673, 0.5501], ["Ga", 0.8336, 0.0004, 0.5505], ["Ga", 0.6665, 0.1671, 0.5502], ["Ga", 0.8341, 0.5019, 0.5503], ["Ga", 0.9996, 0.8334, 0.5501], ["Ga", 0.9997, 0.3325, 0.5509], ["N", 0.0, 0.5, 0.5362], ["N", 0.1667, 0.8333, 0.5362], ["N", 0.0, 0.0, 0.5362], ["N", 0.1667, 0.3333, 0.5362], ["N", 0.3333, 0.6667, 0.5362], ["N", 0.3333, 0.1667, 0.5362], ["N", 0.5, 0.5, 0.5362], ["N", 0.6667, 0.8333, 0.5362], ["N", 0.5, 0.0, 0.5362], ["N", 0.6667, 0.3333, 0.5362], ["N", 0.8333, 0.6667, 0.5362], ["N", 0.8333, 0.1667, 0.5362], ["Ga", 0.0, 0.5, 0.4939], ["Ga", 0.1667, 0.8333, 0.4939], ["Ga", 0.0, 0.0, 0.4939], ["Ga", 0.1667, 0.3333, 0.4939], ["Ga", 0.3333, 0.6667, 0.4939], ["Ga", 0.3333, 0.1667, 0.4939], ["Ga", 0.5, 0.5, 0.4939], ["Ga", 0.6667, 0.8333, 0.4939], ["Ga", 0.5, 0.0, 0.4939], ["Ga", 0.6667, 0.3333, 0.4939], ["Ga", 0.8333, 0.6667, 0.4939], ["Ga", 0.8333, 0.1667, 0.4939], ["N", 0.1667, 0.6667, 0.4801], ["N", 0.3333, 1.0, 0.4801], ["N", 0.1667, 0.1667, 0.4801], ["N", 0.3333, 0.5, 0.4801], ["N", 0.5, 0.8333, 0.4801], ["N", 0.5, 0.3333, 0.4801], ["N", 0.6667, 0.6667, 0.4801], ["N", 0.8333, 1.0, 0.4801], ["N", 0.6667, 0.1667, 0.4801], ["N", 0.8333, 0.5, 0.4801], ["N", 0.0, 0.8333, 0.4801], ["N", 1.0, 0.3333, 0.4801], ["Ga", 0.1667, 0.6667, 0.4378], ["Ga", 0.3333, 1.0, 0.4378], ["Ga", 0.1667, 0.1667, 0.4378], ["Ga", 0.3333, 0.5, 0.4378], ["Ga", 0.5, 0.8333, 0.4378], ["Ga", 0.5, 0.3333, 0.4378], ["Ga", 0.6667, 0.6667, 0.4378], ["Ga", 0.8333, 1.0, 0.4378], ["Ga", 0.6667, 0.1667, 0.4378], ["Ga", 0.8333, 0.5, 0.4378], ["Ga", 0.0, 0.8333, 0.4378], ["Ga", 1.0, 0.3333, 0.4378], ["N", 0.0, 0.5, 0.424], ["N", 0.1667, 0.8333, 0.424], ["N", 0.0, 0.0, 0.424], ["N", 0.1667, 0.3333, 0.424], ["N", 0.3333, 0.6667, 0.424], ["N", 0.3333, 0.1667, 0.424], ["N", 0.5, 0.5, 0.424], ["N", 0.6667, 0.8333, 0.424], ["N", 0.5, 0.0, 0.424], ["N", 0.6667, 0.3333, 0.424], ["N", 0.8333, 0.6667, 0.424], ["N", 0.8333, 0.1667, 0.424], ["Ga", 0.0, 0.5, 0.3817], ["Ga", 0.1667, 0.8333, 0.3817], ["Ga", 0.0, 0.0, 0.3817], ["Ga", 0.1667, 0.3333, 0.3817], ["Ga", 0.3333, 0.6667, 0.3817], ["Ga", 0.3333, 0.1667, 0.3817], ["Ga", 0.5, 0.5, 0.3817], ["Ga", 0.6667, 0.8333, 0.3817], ["Ga", 0.5, 0.0, 0.3817], ["Ga", 0.6667, 0.3333, 0.3817], ["Ga", 0.8333, 0.6667, 0.3817], ["Ga", 0.8333, 0.1667, 0.3817], ["N", 0.1667, 0.6667, 0.3679], ["N", 0.3333, 1.0, 0.3679], ["N", 0.1667, 0.1667, 0.3679], ["N", 0.3333, 0.5, 0.3679], ["N", 0.5, 0.8333, 0.3679], ["N", 0.5, 0.3333, 0.3679], ["N", 0.6667, 0.6667, 0.3679], ["N", 0.8333, 1.0, 0.3679], ["N", 0.6667, 0.1667, 0.3679], ["N", 0.8333, 0.5, 0.3679], ["N", 0.0, 0.8333, 0.3679], ["N", 1.0, 0.3333, 0.3679], ["H", 0.3333, 1.0, 0.3458], ["H", 0.1667, 0.1667, 0.3458], ["H", 0.3333, 0.5, 0.3458], ["H", 0.5, 0.8333, 0.3458], ["H", 0.6667, 0.6667, 0.3458], ["H", 0.6667, 0.1667, 0.3458], ["H", 0.8333, 0.5, 0.3458], ["H", 0.0, 0.8333, 0.3458], ["H", 1.0, 0.3333, 0.3458], ["Ga", 0.0024, 0.4976, 0.9996], ["Ga", 0.1628, 0.8296, 0.0016], ["Ga", 0.0019, 0.9987, 0.0026], ["Ga", 0.1645, 0.328, 0.0002], ["Ga", 0.3357, 0.6659, 0.9998], ["Ga", 0.3305, 0.1641, 0.0017], ["Ga", 0.5, 0.4974, 0.0008], ["Ga", 0.6687, 0.8264, 0.9987], ["Ga", 0.5028, 0.9952, 0.9989], ["Ga", 0.6645, 0.3288, 0.0009], ["Ga", 0.8332, 0.6644, 0.9987], ["Ga", 0.834, 0.1665, 1.0], ["N", 0.1686, 0.6643, 0.0142], ["N", 0.3355, 0.9966, 0.0128], ["N", 0.1667, 0.1656, 0.0159], ["N", 0.3335, 0.4983, 0.0138], ["N", 0.5035, 0.8307, 0.0134], ["N", 0.5, 0.3317, 0.0146], ["N", 0.6672, 0.6623, 0.0138], ["N", 0.831, 0.9973, 0.0129], ["N", 0.6656, 0.1625, 0.0138], ["N", 0.834, 0.4973, 0.0125], ["N", 0.9967, 0.8284, 0.0151], ["N", 0.9992, 0.331, 0.0144], ["Ga", 0.167, 0.6659, 0.0561], ["Ga", 0.3341, 0.9995, 0.0557], ["Ga", 0.1668, 0.1672, 0.057], ["Ga", 0.3332, 0.4998, 0.0559], ["Ga", 0.5006, 0.833, 0.0556], ["Ga", 0.5001, 0.3336, 0.0564], ["Ga", 0.6671, 0.6663, 0.0559], ["Ga", 0.8324, 0.9996, 0.0556], ["Ga", 0.6664, 0.1658, 0.056], ["Ga", 0.8338, 0.5002, 0.0554], ["Ga", 0.9991, 0.8322, 0.0566], ["Ga", 0.0, 0.3331, 0.0561], ["N", 0.0, 0.5, 0.0699], ["N", 0.1667, 0.8333, 0.0699], ["N", 0.0, 0.0, 0.0699], ["N", 0.1667, 0.3333, 0.0699], ["N", 0.3333, 0.6667, 0.0699], ["N", 0.3333, 0.1667, 0.0699], ["N", 0.5, 0.5, 0.0699], ["N", 0.6667, 0.8333, 0.0699], ["N", 0.5, 0.0, 0.0699], ["N", 0.6667, 0.3333, 0.0699], ["N", 0.8333, 0.6667, 0.0699], ["N", 0.8333, 0.1667, 0.0699], ["Ga", 0.0, 0.5, 0.1122], ["Ga", 0.1667, 0.8333, 0.1122], ["Ga", 0.0, 0.0, 0.1122], ["Ga", 0.1667, 0.3333, 0.1122], ["Ga", 0.3333, 0.6667, 0.1122], ["Ga", 0.3333, 0.1667, 0.1122], ["Ga", 0.5, 0.5, 0.1122], ["Ga", 0.6667, 0.8333, 0.1122], ["Ga", 0.5, 0.0, 0.1122], ["Ga", 0.6667, 0.3333, 0.1122], ["Ga", 0.8333, 0.6667, 0.1122], ["Ga", 0.8333, 0.1667, 0.1122], ["N", 0.1667, 0.6667, 0.126], ["N", 0.3333, 1.0, 0.126], ["N", 0.1667, 0.1667, 0.126], ["N", 0.3333, 0.5, 0.126], ["N", 0.5, 0.8333, 0.126], ["N", 0.5, 0.3333, 0.126], ["N", 0.6667, 0.6667, 0.126], ["N", 0.8333, 1.0, 0.126], ["N", 0.6667, 0.1667, 0.126], ["N", 0.8333, 0.5, 0.126], ["N", 0.0, 0.8333, 0.126], ["N", 1.0, 0.3333, 0.126], ["Ga", 0.1667, 0.6667, 0.1683], ["Ga", 0.3333, 1.0, 0.1683], ["Ga", 0.1667, 0.1667, 0.1683], ["Ga", 0.3333, 0.5, 0.1683], ["Ga", 0.5, 0.8333, 0.1683], ["Ga", 0.5, 0.3333, 0.1683], ["Ga", 0.6667, 0.6667, 0.1683], ["Ga", 0.8333, 1.0, 0.1683], ["Ga", 0.6667, 0.1667, 0.1683], ["Ga", 0.8333, 0.5, 0.1683], ["Ga", 0.0, 0.8333, 0.1683], ["Ga", 1.0, 0.3333, 0.1683], ["N", 0.0, 0.5, 0.1821], ["N", 0.1667, 0.8333, 0.1821], ["N", 0.0, 0.0, 0.1821], ["N", 0.1667, 0.3333, 0.1821], ["N", 0.3333, 0.6667, 0.1821], ["N", 0.3333, 0.1667, 0.1821], ["N", 0.5, 0.5, 0.1821], ["N", 0.6667, 0.8333, 0.1821], ["N", 0.5, 0.0, 0.1821], ["N", 0.6667, 0.3333, 0.1821], ["N", 0.8333, 0.6667, 0.1821], ["N", 0.8333, 0.1667, 0.1821], ["Ga", 0.0, 0.5, 0.2244], ["Ga", 0.1667, 0.8333, 0.2244], ["Ga", 0.0, 0.0, 0.2244], ["Ga", 0.1667, 0.3333, 0.2244], ["Ga", 0.3333, 0.6667, 0.2244], ["Ga", 0.3333, 0.1667, 0.2244], ["Ga", 0.5, 0.5, 0.2244], ["Ga", 0.6667, 0.8333, 0.2244], ["Ga", 0.5, 0.0, 0.2244], ["Ga", 0.6667, 0.3333, 0.2244], ["Ga", 0.8333, 0.6667, 0.2244], ["Ga", 0.8333, 0.1667, 0.2244], ["N", 0.1667, 0.6667, 0.2383], ["N", 0.3333, 1.0, 0.2383], ["N", 0.1667, 0.1667, 0.2383], ["N", 0.3333, 0.5, 0.2383], ["N", 0.5, 0.8333, 0.2383], ["N", 0.5, 0.3333, 0.2383], ["N", 0.6667, 0.6667, 0.2383], ["N", 0.8333, 1.0, 0.2383], ["N", 0.6667, 0.1667, 0.2383], ["N", 0.8333, 0.5, 0.2383], ["N", 0.0, 0.8333, 0.2383], ["N", 1.0, 0.3333, 0.2383], ["H", 0.3333, 1.0, 0.2603], ["H", 0.1667, 0.1667, 0.2603], ["H", 0.3333, 0.5, 0.2603], ["H", 0.5, 0.8333, 0.2603], ["H", 0.6667, 0.6667, 0.2603], ["H", 0.6667, 0.1667, 0.2603], ["H", 0.8333, 0.5, 0.2603], ["H", 0.0, 0.8333, 0.2603], ["H", 1.0, 0.3333, 0.2603], ["O", 0.8182, 0.0641, 0.8776], ["O", 0.517, 0.6517, 0.6932], ["O", 0.0792, 0.3463, 0.8089], ["O", 0.7657, 0.5922, 0.8302], ["Ga", 0.0077, 0.4436, 0.8266], ["O", 0.9354, 0.4903, 0.7043], ["Ga", 0.9859, 0.4882, 0.7445], ["N", 0.3401, 0.6679, 0.9574], ["O", 0.5525, 0.779, 0.9043], ["O", 0.2414, 0.5302, 0.6973], ["Ga", 0.5124, 0.8184, 0.9413], ["Y", 0.7948, 0.3268, 0.672], ["N", 0.3776, 0.0249, 0.8738], ["O", 0.6602, 0.3661, 0.6432], ["Ga", 0.4157, 0.9602, 0.8409], ["Ga", 0.7042, 0.0699, 0.7314], ["Ga", 0.0768, 0.762, 0.8316], ["O", 0.3078, 0.6166, 0.8004], ["Ga", 0.1737, 0.6713, 0.9456], ["O", 0.3127, 0.6438, 0.6458], ["O", 0.4885, 0.4847, 0.9596], ["O", 0.6311, 0.5771, 0.8986], ["Ga", 0.4297, 0.5576, 0.7907], ["O", 0.1526, 0.2248, 0.8579], ["N", 0.6653, 0.1908, 0.9034], ["Ga", 0.8804, 0.8835, 0.7292], ["O", 0.5106, 0.4052, 0.7456], ["Ga", 0.1517, 0.328, 0.8889], ["O", 0.8727, 0.543, 0.8881], ["O", 0.3724, 0.3774, 0.8012], ["O", 0.6958, 0.5716, 0.6967], ["N", 0.1328, 0.1565, 0.7884], ["Ga", 0.7169, 0.7028, 0.9309], ["O", 0.3656, 0.3592, 0.6886], ["O", 0.0964, 0.207, 0.6936], ["O", 0.1706, 0.7112, 0.9074], ["O", 0.5985, 0.3317, 0.8572], ["Ga", 0.0504, 0.2633, 0.7719], ["O", 0.6061, 0.1532, 0.7474], ["O", 0.3004, 0.8399, 0.6959], ["O", 0.6281, 0.296, 0.9615], ["Ga", 0.0036, 0.8443, 0.9425], ["Ga", 0.2131, 0.7071, 0.7861], ["O", 0.077, 0.1657, 0.911], ["O", 0.4782, 0.9905, 0.6467], ["Ga", 0.3223, 0.4872, 0.9467], ["O", 0.6038, 0.6902, 0.8026], ["O", 0.3394, 0.8802, 0.7622], ["O", 0.0274, 0.9993, 0.9642], ["O", 0.5917, 0.9362, 0.7022], ["Ga", 0.668, 0.8167, 0.7729], ["Y", 0.4064, 0.7516, 0.7245], ["Ga", 0.7778, 0.7659, 0.823], ["O", 0.5046, 0.8544, 0.8486], ["O", 0.026, 0.9064, 0.7511], ["O", 0.1305, 0.796, 0.9626], ["O", 0.5959, 0.9245, 0.7604], ["Ga", 0.0045, 0.8682, 0.6668], ["Ga", 0.3599, 0.5216, 0.6648], ["O", 0.9773, 0.4825, 0.6457], ["O", 0.0517, 0.0288, 0.6442], ["O", 0.8761, 0.9124, 0.6897], ["O", 0.0093, 0.7628, 0.6991], ["Ga", 0.5067, 0.0221, 0.7761], ["Ga", 0.5103, 0.1975, 0.8876], ["Ga", 0.1981, 0.2807, 0.8213], ["Ga", 0.3274, 0.6753, 0.8395], ["Ga", 0.6658, 0.2753, 0.8262], ["O", 0.5776, 0.2697, 0.6947], ["O", 0.1509, 0.9744, 0.9186], ["Ga", 0.8578, 0.6048, 0.7141], ["O", 0.3634, 0.1838, 0.6452], ["O", 0.2117, 0.0292, 0.6871], ["O", 0.8137, 0.1861, 0.7011], ["O", 0.347, 0.136, 0.7477], ["O", 0.9781, 0.835, 0.8133], ["Ga", 0.206, 0.1825, 0.6649], ["O", 0.1369, 0.5452, 0.856], ["O", 0.867, 0.0431, 0.7373], ["N", 0.0138, 0.595, 0.8059], ["O", 0.4591, 0.6214, 0.7521], ["O", 0.4349, 0.2835, 0.9086], ["Ga", 0.0358, 0.5461, 0.8884], ["Ga", 0.6715, 0.6895, 0.6671], ["Ga", 0.6575, 0.8983, 0.8708], ["O", 0.724, 0.7358, 0.7434], ["O", 0.7767, 0.1332, 0.6464], ["O", 0.8346, 0.6812, 0.9589], ["Ga", 0.669, 0.1672, 0.9416], ["O", 0.4026, 0.566, 0.8516], ["Ga", 0.8295, 0.5382, 0.794], ["N", 0.1622, 0.3214, 0.9593], ["O", 0.1621, 0.6431, 0.7468], ["O", 0.3285, 0.1812, 0.9624], ["O", 0.1549, 0.8298, 0.6458], ["Ga", 0.2257, 0.3682, 0.7114], ["O", 0.8366, 0.3082, 0.844], ["O", 0.6484, 0.8293, 0.6462], ["O", 0.5223, 0.5203, 0.6457], ["O", 0.8662, 0.5646, 0.7526], ["O", 0.6952, 0.36, 0.7922], ["O", 0.7674, 0.8237, 0.859], ["N", 0.2631, 0.8088, 0.8233], ["Ga", 0.3152, 0.2648, 0.7669], ["Ga", 0.4898, 0.3231, 0.9446], ["Ga", 0.6247, 0.9699, 0.6636], ["O", 0.6501, 0.7919, 0.9586], ["Ga", 0.8261, 0.2345, 0.8827], ["O", 0.8393, 0.7247, 0.6464], ["Ga", 0.0065, 0.9701, 0.7873], ["O", 0.8359, 0.1987, 0.96], ["O", 0.8748, 0.8419, 0.9154], ["O", 0.2215, 0.3457, 0.6443], ["Ga", 0.5123, 0.3466, 0.6666], ["Ga", 0.5283, 0.2565, 0.7328], ["O", 0.5385, 0.0902, 0.8134], ["O", 0.3153, 0.474, 0.9072], ["Y", 0.9804, 0.9828, 0.8797], ["O", 0.9361, 0.314, 0.7553], ["Ga", 0.913, 0.0978, 0.6973], ["Ga", 0.1672, 0.1431, 0.9413], ["Y", 0.1321, 0.6344, 0.6753], ["Ga", 0.0059, 0.3275, 0.9419], ["N", 0.0051, 0.366, 0.9016], ["Ga", 0.3191, 0.9696, 0.6662], ["O", 0.2201, 0.3505, 0.7494], ["O", 0.5381, 0.9875, 0.9583], ["Ga", 0.2161, 0.8982, 0.8915], ["O", 0.0294, 0.4987, 0.9596], ["O", 0.824, 0.9239, 0.7953], ["Ga", 0.5659, 0.5735, 0.7264], ["Y", 0.2067, 0.9188, 0.73], ["Ga", 0.7241, 0.5193, 0.8684], ["Ga", 0.4776, 0.5911, 0.8864], ["O", 0.0646, 0.8341, 0.8667]]}, "definitions": "The barrier for holes is the channel's valence edge less the insulator's, and that for electrons is the insulator's conduction edge less the channel's. By our own rule, the glass's valence edge passes over one filled level for every 20 anions, which in oxides usually puts it 0.2 to 0.7 eV under the highest, and with nitrogen can put it further. Its conduction edge passes over up to as many empty levels that are spread over fewer than ten atoms.", "run_times": ["r²SCAN and HSE06 on the channel's crystal (4 atoms): 11 s on 16 vCPUs (Intel Xeon).", "melt, quench and vibrations of the glass with PET-MAD, 6 runs (119 atoms): 2,063 to 3,114 s each on 4 vCPUs (AMD EPYC).", "r²SCAN relaxation of the glass in the DFT code, 6 runs (119 atoms): 244 to 648 s each on 16 vCPUs (Intel Xeon).", "levels of the glass in the DFT code, once with HSE06 and twice with dielectric-dependent PBE0, 6 runs (119 atoms): 579 to 1,473 s each on 16 vCPUs (Intel Xeon).", "melt and quench of the insulator on the channel with PET-MAD, 10 runs (303 atoms): 1,064 to 2,178 s each on 16 vCPUs (AMD EPYC).", "r²SCAN relaxation of the stack in the DFT code, 10 runs (393 atoms): 365 to 1,041 s each on 16 vCPUs (Intel Xeon)."]}